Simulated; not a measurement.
{"formula": "Pb2Pa2S7", "space_group": "Imm2", "property": "Bader charges", "method": {"name": "r²SCAN, with Bader's analysis of the density", "program": "our DFT code", "known_error": "In our tests on over 100 crystals, our DFT code's and VASP's mean charges of an element differed by 0.01 e in the median, and by about 0.3 e at most, in perchlorates, where our DFT code's match a calculation with all the electrons."}, "notes": ["Sites are numbered by element in the order of the structure's list, and are given only where an element's atoms differ by 0.05 e or more.", "A Bader charge is not an oxidation state: in a salt it's usually smaller, and in an alloy it also counts how the atoms share the space.", "Our own script averages the atoms' charges, and gives any maximum of the density on a bond between two like atoms of a non-metal or metalloid to those atoms.", "The values leave out spin–orbit coupling.", "The remaining notes are on the crystal's structure and ground state.", "Few compounds of Pa have been made, so a missing competing phase is likelier than usual.", "Without spin–orbit coupling, the gap in r²SCAN of a compound of Pb, Bi or Po can be far wider than the real one, as it is in PbTe and Bi₂Te₃.", "With spin–orbit coupling a gap in r²SCAN is usually too narrow, so it needn't be nearer the real one than the gap without."], "values": {"mean_charges_e": {"Pb": 1.1, "Pa": 2.35, "S": -0.99}, "charges_of_unlike_sites_e": {"S1": -0.96, "S2": -0.98, "S3": -0.97, "S4": -1.02}, "mean_basin_volumes_Å3": {"Pb": 24.0, "Pa": 18.5, "S": 24.3}}, "structure": {"cell": {"a": 3.9, "b": 15.024, "c": 8.713}, "sites": [["Pb", "2a", 0, 0, 0], ["Pb", "2b", 0, 0.5, 0.0144], ["Pa", "4d", 0, 0.243, 0.24], ["S", "2a", 0, 0, 0.3032], ["S", "4d", 0, 0.1345, 0.7268], ["S", "4d", 0, 0.3161, 0.9327], ["S", "4d", 0, 0.344, 0.5549]], "relaxed_in": "r²SCAN", "starting_structure": "a calculated one from the Alexandria database"}, "ground_state": {"method": "r²SCAN", "program": "our DFT code", "energy_above_hull_meV_per_atom": 26, "magnetic_order": "none"}, "run_times": {"this_property": ["Our DFT code, r²SCAN single point with Bader charges (11 atoms, 192 k-points): 89 s on 4 vCPUs (Intel Xeon)."]}}